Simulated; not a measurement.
{"formula": "Ti5Mn4Au", "space_group": "P4/mmm", "property": "vacancy", "of": {"defect": "Ti vacancy", "site": ["Ti", "2g", 0, 0, 0.3803], "ends_as": "Mn on Ti's site beside a vacancy of Mn", "charge": 0}, "method": {"name": "r²SCAN supercell, relaxed in a fixed cell", "program": "dft", "known_error": "In 25 pure metals the vacancy's energy was 0.3 eV from the measured one on average and up to 1.1 eV off; no alloy or metallic compound was checked, and of magnetic compounds only two oxides, whose O vacancies were 0.3 and 0.9 eV too high."}, "notes": ["It is in a ferrimagnetic supercell of 100 atoms that repeats every 9.6 Å.", "In the compound the chemical potential of Ti is at most its element's, and wherever it is lower, the vacancy costs less by as much.", "An element's sites are numbered in the order in which the structure lists them.", "The values leave out spin–orbit coupling.", "The remaining notes are on the crystal's structure and ground state.", "r²SCAN can give a metal moments that are too large, or that the real one lacks, and can choose the wrong order."], "caution": "The crystal's structure or ground state is in some doubt; see the notes after the results.", "structure": {"cell": {"a": 3.022, "c": 15.593}, "sites": [["Ti", "1a", 0, 0, 0], ["Ti", "2g", 0, 0, 0.1983], ["Ti", "2g", 0, 0, 0.3803], ["Mn", "2h", 0.5, 0.5, 0.0966], ["Mn", "2h", 0.5, 0.5, 0.2939], ["Au", "1d", 0.5, 0.5, 0.5]], "relaxed_in": "r²SCAN", "starting_structure": "a calculated one from the Alexandria database"}, "values": {"formation_energy_with_its_atom_put_in_its_element_eV": 1.85, "the_same_with_no_atom_moved_eV": 2.7, "element_as": "ω-Ti (space group P6/mmm, lower in r²SCAN than its usual form)", "change_of_net_moment_muB": null}, "ground_state": {"method": "r²SCAN", "program": "dft", "energy_above_hull_meV_per_atom": 24, "magnetic_order": "ferrimagnetic", "kind_of_order_is_decided_in_this_method": false}, "notes_on_the_results": {"notes": ["Of the sites that DFT relaxed, the cheapest is Ti3.", "Relaxing moves the nearest atoms: 4 Mn by between 2.39 Å inwards and 0.11 Å outwards; 4 Au by 0.04 Å outwards on average; 5 Ti by up to 0.11 Å inwards. One Mn atom moves into the empty site and leaves its own, so the defect is an antisite beside a vacancy of Mn. The distances that shorten by 0.4 Å or more, to under 3.6 Å, are 1 Mn–Mn from 4.27 to 2.63 Å, 2 Au–Mn from 4.41 to 2.79 Å, 1 Au–Mn from 3.21 to 2.79 Å, 2 Mn–Ti from 4.96 to 3.06 Å and 1 Au–Mn from 5.35 to 2.85 Å.", "A learned potential (PET-OMat) gave DFT its first guess. It also pushed the atoms around this vacancy to look for other minima, and the lowest that it reached in that way led DFT to the form that counts. Such a search can miss a still lower one. Also relaxed: Ti3 from its first guess, 0.54 eV higher (its largest move is Ti's 0.26 Å). That comparison is only on the relaxation's coarser k-points. Further sites were relaxed only with that potential, which puts Ti2 higher, though it can misrank them, but can't rule out Ti1.", "The net moment changed by +8.3 μB, which is so much that the whole supercell's magnetisation has probably changed. So it isn't given as the vacancy's own, and the energy includes any such change.", "The remaining notes are on the crystal's structure and ground state.", "The magnetic order is undecided, since the lowest states are too close to rank with confidence."]}, "run_times": {"this_property": ["The learned potential PET-OMat, relaxations of a supercell with a vacancy (99 atoms, 3 defect positions): 45 s on 16 vCPUs (AMD EPYC).", "r²SCAN relaxation in a fixed cell, 3 runs (12 k-points, spin-polarised): from 6.2 min (100 atoms, 5 steps) to 48 min (99 atoms, 10 steps) on 16 vCPUs, summing to 77 min.", "r²SCAN single point, 2 runs (spin-polarised): 1.7 min (10 atoms, 1,080 k-points) and 4.2 min (99 atoms, 12 k-points) on 16 vCPUs.", "r²SCAN single point (10 atoms, 120 k-points, spin-polarised): 50 s on 4 vCPUs (Intel Xeon).", "r²SCAN single point (99 atoms, 108 k-points, spin-polarised): 24 min on 32 vCPUs (Intel Xeon).", "Together these used 35 vCPU-hours.", "Its runs, timed or not, include those on the perfect crystal, but not any shared ones behind its element's energy."]}}